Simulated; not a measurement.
{"formula": "HgIn4I2Br2", "space_group": "C2/m", "property": "band gap", "method": {"name": "HSE06, without phonons or spin–orbit coupling, but for the values that name the coupling", "program": "dft", "known_error": "In our tests on 31 oxides and halides of Zn, Cd, Ga, In, Ge, Sn or Sb, HSE06's gap was nearly always narrower than the measured one, by 0.55 eV on average."}, "notes": ["HSE06's band edges were sought on its k-mesh, at points where the ground state's bands lie at or near their edges, and where its own levels pointed to a narrower gap. So a place that symmetry doesn't fix is usually taken from those bands, and is only rough.", "The change that spin–orbit coupling makes to the gap is from HSE06 made self-consistent with it.", "Coordinates of k are in the reciprocal axes of the conventional cell."], "values": {"band_gap_eV": 0.17, "gap_type": "indirect", "valence_top_at": "zone-boundary point k = (0, 0, 0.5)", "conduction_bottom_at": "near k = (0.28, 0.4, 0.06)", "least_direct_gap_eV": 0.98, "least_direct_gap_at": "zone-boundary point k = (1, 0, −0.5)", "band_gap_with_spin_orbit_eV": 0.11, "least_direct_gap_with_spin_orbit_eV": 0.84}, "structure": {"cell": {"a": 20.469, "b": 4.67, "c": 6.525, "beta": 103.59}, "sites": [["Hg", "2a", 0, 0, 0], ["In", "4i", 0.2592, 0, 0.3122], ["In", "4i", 0.4596, 0, 0.252], ["I", "4i", 0.1101, 0, 0.5337], ["Br", "4i", 0.3271, 0, 0.9415]], "relaxed_in": "r²SCAN+rVV10", "starting_structure": "a calculated one from the Alexandria database"}, "ground_state": {"method": "r²SCAN+rVV10", "program": "dft", "energy_above_hull_meV_per_atom": 34, "band_gap_eV": 0.11, "band_gap_with_spin_orbit_eV": 0.0, "magnetic_order": "none"}, "run_times": {"this_property": ["HSE06 single point with band energies, 3 runs (9 atoms): from 19 s (15 k-points, bands at 3 k-points) to 63 s (48 k-points, bands at 5 k-points) on 16 vCPUs (Intel Xeon), summing to 1.9 min.", "HSE06+SOC single point with band energies (9 atoms, 15 k-points, bands at 3 k-points): 2.1 min on 16 vCPUs (Intel Xeon).", "Together these used 64 vCPU-minutes."]}}